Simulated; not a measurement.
{"formula": "ReTeSeCl4", "space_group": "I-4", "property": "relaxed structure and formation energy", "method": {"name": "r²SCAN+rVV10", "program": "our DFT code", "known_error": "On crystals of molecules or chains in our tests, it missed measured formation enthalpies by 0.07 eV per atom and volumes by 3% on average. Its competing phases and elements may have used any of our builds. Put on one zero, their energies agreed within 0.13 meV per atom in nine of ten, but about one magnetic run in fifty ended in another state."}, "notes": ["The values with spin–orbit coupling rest on a further run, with no atom moved. All the others leave it out. In our tests on six compounds, our DFT code and VASP differed by 0.01 eV per atom on average in the coupling's effect on the formation energy.", "The hull is built from a list of measured and predicted phases of these elements, in the same method. Most of those were relaxed by a learned potential and then loosely by DFT, which in a few left the potential's cell as it was.", "In our tests the cohesive energies of 22 transition metals missed by 0.4 eV per atom on average, and a compound carries its elements' errors in proportion.", "The cohesive energy is relative to free atoms, and not to free molecules.", "A label such as Cl1 counts that element's sites, in the structure's order.", "Our list of phases has no other structure of this formula, so none was compared.", "In a crystal of molecules, the gap in r²SCAN+rVV10 was typically 35 to 45% narrower than by G₀W₀ in our tests.", "With spin–orbit coupling a gap in r²SCAN+rVV10 is usually too narrow, so it needn't be nearer the real one than the gap without."], "caution": "Some of these results are doubtful; see the notes after them.", "values": {"formation_energy_eV_per_atom": -0.757, "energy_above_hull_meV_per_atom": 0, "cohesive_energy_eV_per_atom": 3.39, "band_gap_eV": 2.55, "gap_is_direct": false, "least_direct_gap_eV": 2.57, "density_g_per_cm3": 4.59, "volume_Å3_per_atom": 27.65, "magnetic_order": "none", "formation_energy_with_spin_orbit_eV_per_atom": -0.742, "band_gap_with_spin_orbit_eV": 2.31, "least_direct_gap_with_spin_orbit_eV": 2.31, "dimensions_of_bonding": 0, "is_polar": false, "nearest_neighbours_Å": {"Te–Cl": 2.36, "Re–Se": 2.43, "Re–Cl": 2.47}, "neighbours": {"Re": "3 Se (1 at 2.43, 1 at 2.44 and 1 at 2.45 Å), 2 Cl at 2.47 Å, 3 Re (1 at 2.72 and 2 at 2.77 Å) and 1 Te at 2.73 Å [ReSe₃Cl₂Te octahedron, angles 65 to 110°]", "Te": "4 Cl (2 at 2.36 to 2.38 and 2 at 2.82 to 2.86 Å, the nearest two 96° apart) and 1 Re at 2.73 Å", "Se": "3 Re (1 at 2.43, 1 at 2.44 and 1 at 2.45 Å)", "Cl1 and Cl2": "1 Re at 2.47 Å and 1 Te at 2.82 to 2.86 Å (Re–Cl–Te 61 to 62°)", "Cl3 and Cl4": "1 Te at 2.36 to 2.38 Å"}, "lowest_mixture_of_other_formulas": [{"formula": "Re6Se7Cl4", "space_group": "R3c", "share_of_atoms": 0.347, "formation_energy_eV_per_atom": -0.653, "structure_is_by_analogy": true}, {"formula": "ReTe2Cl12", "space_group": "R-3", "share_of_atoms": 0.306, "formation_energy_eV_per_atom": -0.851, "structure_is_from": "the Materials Project"}, {"formula": "TeCl4", "space_group": "C2/c", "share_of_atoms": 0.265, "formation_energy_eV_per_atom": -0.803, "structure_is_from": "the Materials Project"}, {"formula": "Te3Cl2", "space_group": "P2_1/c", "share_of_atoms": 0.082, "formation_energy_eV_per_atom": -0.421, "structure_is_from": "the Materials Project"}], "energy_above_that_mixture_meV_per_atom": -23}, "structure": {"cell": {"a": 10.791, "c": 13.295}, "sites": [["Re", "8g", 0.0304, 0.1222, 0.075], ["Te", "8g", 0.2005, 0.2954, 0.1327], ["Se", "8g", 0.0451, 0.1799, 0.899], ["Cl", "8g", 0.0569, 0.6669, 0.0926], ["Cl", "8g", 0.0534, 0.1459, 0.2591], ["Cl", "8g", 0.1138, 0.7807, 0.5149], ["Cl", "8g", 0.1172, 0.3177, 0.674]], "relaxed_in": "r²SCAN+rVV10", "before_relaxation": {"source": "a calculated one from the Materials Project", "space_group": "I-4", "cell": {"a": 11.163, "c": 13.838}, "sites": [["Re", "8g", 0.0319, 0.1191, 0.0728], ["Te", "8g", 0.2025, 0.2875, 0.1305], ["Se", "8g", 0.0465, 0.1747, 0.9019], ["Cl", "8g", 0.0453, 0.673, 0.0932], ["Cl", "8g", 0.0563, 0.1457, 0.2512], ["Cl", "8g", 0.1152, 0.7812, 0.5084], ["Cl", "8g", 0.1181, 0.3187, 0.6725]]}}, "notes_on_the_results": {"notes": ["DFT reaches this structure both by itself and after a learned potential has taken the relaxation's first steps. No distortion of lower symmetry was looked for, except any that an order of spins or orbitals brings, so the crystal may be unstable against one.", "Through its 3 Se and 2 Cl, Re shares edges with 3 Re and 1 Te. Through its 4 Cl, Te shares an edge with 1 Re.", "The strongest bonds, judged by their lengths, form separate Re₄Te₄Se₄Cl₁₆ groups, and the shortest contact between those is Se–Cl at 3.43 Å.", "The formation energy is relative to hcp Re, trigonal Te, trigonal Se and Cl₂ molecules.", "No moments survive from a start with parallel spins.", "The band gap is indirect, from the zone-boundary point k = (0.5, 0.5, 0) to Γ. The least direct gap lies at Γ. Here k is in the reciprocal axes of the conventional cell.", "Its band edges weren't searched for again with spin–orbit coupling, so its gap with that may be too wide."]}, "run_times": {"relaxation_and_ground_state": ["The learned potential PET-MAD, first guess at the structure, which DFT may not use (28 atoms): 19 s on 4 vCPUs (AMD EPYC).", "Our DFT code, r²SCAN+rVV10 single point, 2 runs (28 atoms, 16 k-points, spin-polarised): 60 to 68 s each on 4 vCPUs (Intel Xeon).", "Our DFT code, r²SCAN+rVV10 relaxation, 2 runs (28 atoms): 62 s (4×4×4 k-mesh, 2 steps) and 71 s (16 k-points, 10 steps) on 4 vCPUs.", "Our DFT code, r²SCAN+rVV10 relaxation (28 atoms, 2×2×2 k-mesh, 7 steps): 18 s on 16 vCPUs (AMD EPYC).", "Our DFT code, r²SCAN+rVV10 single point with band energies, 2 runs (28 atoms, 16 k-points): 8 s (bands at 8 k-points) and 9 s (bands at 14 k-points) on 16 vCPUs (AMD EPYC).", "Our DFT code, r²SCAN+rVV10 single point (28 atoms, 2×2×2 k-mesh): 16 s on 4 vCPUs (Intel Xeon).", "Our DFT code, r²SCAN+rVV10+SOC single point with band energies (28 atoms, 2×2×2 k-mesh, bands at 6 k-points): 14 s on 16 vCPUs (AMD EPYC).", "Together these used 33 vCPU-minutes."]}}